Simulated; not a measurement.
{"formula": "ZnAs2", "space_group": "P2_1/c", "property": "the gap and the moments in HISS, a hybrid with two range separations", "method": {"name": "a middle-range hybrid, starting from the crystal as relaxed in r²SCAN", "program": "dft", "run_in": "HISS", "in_general": "HISS has exact exchange only at middle range (Lucero et al., 2012). Spin–orbit coupling and zero-point motion are left out. Allowing for those, in our tests it usually beat HSE06 in main-group semiconductors above 1.5 eV (tetrahedral ones mostly within 0.3), copper and silver halides, and wide-gap ionic crystals, though there it stays too narrow. Narrower gaps were too wide, and transition-metal oxides' by up to 3 eV. The DFT code gives the levels and the moments, and our own scripts find the band edges among them.", "caveats": ["The authors of HISS fitted its three parameters partly to the band gaps of a small set of solids, and this crystal may have been among them."]}, "notes": ["The DFT code calculated the crystal as relaxed in r²SCAN, with no atom moved, in HISS, which has exact exchange only at middle range, on PBE: at most 36%, where two electrons are 0.8 Å apart, and none where they meet or are far apart."], "structure": {"cell": {"a": 9.274, "b": 7.69, "c": 8.015, "beta": 102.48}, "sites": [["Zn", "4e", 0.0817, 0.2493, 0.3946], ["Zn", "4e", 0.3888, 0.6002, 0.2232], ["As", "4e", 0.067, 0.7442, 0.8924], ["As", "4e", 0.2377, 0.5127, 0.4329], ["As", "4e", 0.2434, 0.5082, 0.9364], ["As", "4e", 0.3852, 0.5759, 0.7194]], "relaxed_in": "r²SCAN", "starting_structure": "a measured one from the Crystallography Open Database"}, "values": {"band_gap_by_HISS_in_eV": 1.17, "excess_of_the_least_direct_gap_over_the_band_gap_by_HISS_in_eV": 0}, "notes_on_the_results": {"notes": ["Band gap (HISS): 1.17 eV, direct, at Γ. r²SCAN's own gap is 0.52 eV, and direct."]}, "run_times": {"this_calculation": ["HISS single point with band energies (24 atoms, 30 k-points, bands at 3 k-points): 3.9 min on 32 vCPUs (AMD EPYC)."]}}